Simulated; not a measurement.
{"formula": "C5H6CoO4", "space_group": "P2/c", "property": "Bader charges", "method": {"name": "r²SCAN+rVV10, with Bader's analysis of the density", "program": "our DFT code", "known_error": "In our tests on over 100 crystals, our DFT code's and VASP's mean charges of an element differed by 0.01 e in the median, and by about 0.3 e at most, in perchlorates, where our DFT code's match a calculation with all the electrons."}, "notes": ["Sites are numbered by element in the order of the structure's list, and are given only where an element's atoms differ by 0.05 e or more.", "A Bader charge is not an oxidation state: in a salt it's usually smaller, and in an alloy it also counts how the atoms share the space.", "Our own script averages the atoms' charges, and gives any maximum of the density on a bond between two like atoms of a non-metal or metalloid to those atoms.", "The remaining notes are on the crystal's structure and ground state.", "Without a U, the gap in r²SCAN+rVV10 of a compound with moments on an open d shell can be several times too narrow.", "r²SCAN+rVV10 can choose the wrong magnetic order, or give one to a crystal that really has none."], "caution": "The crystal's structure or ground state is in some doubt; see the notes after the results.", "values": {"mean_charges_e": {"Co": 1.39, "H": 0.05, "C": 0.66, "O": -1.26}, "charges_of_unlike_sites_e": {"H1": 0.02, "H2": 0.07, "H3": 0.08, "H4": 0.06, "H5": 0.07, "H6": 0.01, "C1": 0.04, "C2": 0.05, "C3": -0.02, "C4": 1.65, "C5": 1.66, "C6": -0.01}, "mean_basin_volumes_Å3": {"Co": 11.1, "H": 6.1, "C": 7.1, "O": 15.5}}, "structure": {"cell": {"a": 13.595, "b": 4.726, "c": 9.074, "beta": 88.82}, "sites": [["Co", "4g", 0.2525, 0.0268, -0.0044], ["H", "4g", 0.0364, 0.3776, 0.1686], ["H", "4g", 0.0433, 0.1641, 0.9071], ["H", "4g", 0.1236, 0.4517, 0.8947], ["H", "4g", 0.386, 0.2596, 0.2391], ["H", "4g", 0.47, 0.246, 0.0931], ["H", "4g", 0.4586, 0.2803, 0.8247], ["C", "2e", 0, 0.5151, 0.25], ["C", "2f", 0.5, 0.58, 0.25], ["C", "4g", 0.0776, 0.3119, 0.8286], ["C", "4g", 0.1464, 0.1436, 0.7311], ["C", "4g", 0.3583, 0.448, 0.5707], ["C", "4g", 0.4296, 0.3947, 0.1645], ["O", "4g", 0.1348, 0.1365, 0.5932], ["O", "4g", 0.2175, 0.0088, 0.7872], ["O", "4g", 0.2878, 0.424, 0.0101], ["O", "4g", 0.3692, 0.1841, 0.5536]], "relaxed_in": "r²SCAN+rVV10", "starting_structure": "a measured one from the Crystallography Open Database"}, "ground_state": {"method": "r²SCAN+rVV10", "program": "our DFT code", "energy_above_hull_meV_per_atom": 121, "magnetic_order": "antiferromagnetic"}, "notes_on_the_results": {"notes": ["The remaining notes are on the crystal's structure and ground state.", "Its volume ends 7% smaller than in the measured structure from which it began."]}, "run_times": {"this_property": ["Our DFT code, r²SCAN+rVV10 single point with Bader charges (128 atoms, 36 k-points, spin-polarised): 3.1 min on 16 vCPUs (AMD EPYC)."]}}